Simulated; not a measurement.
{"formula": "Sr2NiPt2", "space_group": "Immm", "property": "optical response and colour of a metal", "method": {"name": "r²SCAN", "program": "dft", "known_error": "In our tests on 21 metals, its reflectance near 633 nm missed the measured one by 4 percentage points in the median, but by 19 to 28 in copper, TiN and AuAl₂, and in an earlier test by 38 in VN."}, "notes": ["The spectrum is that of independent particles, without local fields or spin–orbit coupling. The free electrons' damping isn't calculated, but taken as 0.1 eV. The transitions between bands are smeared by 0.1 eV, and their lifetimes, which would smooth peaks and dips, are left out.", "A reflectance is a flat surface's at normal incidence, and the colour is that of its mirror reflection in daylight. They and ε are means over polarisations. The film is free-standing and has that mean ε, and the sunlight is AM1.5G. The sphere is far smaller than the wavelength, and a value for a range is a mean over photon energy.", "The lowest plasmon is taken as the first energy at which ε₁ rises through zero with an ε₂ under 2, or under 5 if that zero is sharp. The strongest peak of energy loss can lie far higher. Over 8 eV ε₁ often grazes zero, so the plasmon can be many eV wide, and another zero could have counted. Its energy hasn't been tested against measurement."], "structure": {"cell": {"a": 4.349, "b": 5.505, "c": 9.273}, "sites": [["Sr", "4i", 0, 0, 0.3059], ["Ni", "2b", 0, 0.5, 0.5], ["Pt", "4g", 0, 0.2458, 0]], "relaxed_in": "r²SCAN", "starting_structure": "a calculated one from the Alexandria database"}, "values": {"unscreened_plasma_energy_of_free_electrons_eV": 3.37, "least_unscreened_plasma_energy_over_polarisations_eV": 2.43, "polarisation_of_plasmon_and_onset": "along a", "lowest_plasmon_eV": 10.84, "interband_onset_eV": null, "reflectance_percent": {"450 nm": 45, "550 nm": 48, "633 nm": 47, "650 nm": 46}, "permittivity_at_633_nm": {"ε1": 0.19, "ε2": 14}, "interband_ε2": {"0.5 eV": 63, "0.75 eV": 26, "1 eV": 22, "1.25 eV": 16, "1.5 eV": 14, "2 eV": 14, "3 eV": 7.8, "5 eV": 7.1}, "colour_CIELAB": {"L*": 74, "a*": 0, "b*": 2, "C*": 2}, "sunlight_absorbed_by_an_opaque_piece_percent": 49, "daylight_through_a_10_nm_film_percent": 35, "width_of_hyperbolic_range_eV": 0.0, "absorption_of_a_small_sphere_in_water_um2_per_um3": {"400 to 700 nm": 19, "700 to 1350 nm": 7.0}, "mean_interband_ε2_from_800_to_2500_nm": 24}, "ground_state": {"method": "r²SCAN", "program": "dft", "energy_above_hull_meV_per_atom": 59, "magnetic_order": "none"}, "notes_on_the_results": {"notes": ["The free electrons' plasma energy is 3.37 eV (3.9 along a, 3.6 along b and 2.4 along c). The plasmon is given for light polarised along a, where the crystal conducts best. That polarisation's ε₁ first rises through zero at 4.07 eV, but with an ε₂ of 4.3 that is too damped to count as a plasmon. With such a loss a zero counts only if its width is under a fifth of its energy, and this one's width is 1.51 eV. The lowest zero that is sharp, or has little loss, is the plasmon at 10.84 eV. By axis, the lowest plasmons are: none under 8 eV (a zero at 4.07 eV is too damped) along a, 7.41 eV (a zero at 6.88 eV is too damped) along b and none under 8 eV (a zero at 0.72 eV is too damped) along c.", "Up to 8 eV, the mean ε₂ of the transitions between bands has a local peak of 8.1 at 4.8 eV. For light polarised along a, the ε₂ of the transitions between bands is already over 1 at 0.3 eV, the lowest energy that is looked at, so no onset is given. A clear window, in which it stays under 1 just above the plasmon, is looked for only where the plasmon lies under 5 eV.", "At 633 nm, by axis, ε is −1.8 + 19i along a, −3.7 + 16i along b and 6.1 + 7.3i along c. Depending on the polarisation, it reflects 55% along a, 55% along b and 31% along c, a contrast of 25 points by the unrounded values.", "The absorption of a small sphere of it in water has no strong, clear peak between 0.5 and 5 eV, but rises to 91 μm² per μm³ by 5 eV. The sphere's plasmon needs ε₁ near −3.5 and a small ε₂.", "From 0.72 eV to 4.97 eV, ε₁ is negative for one polarisation and positive for another, and that is the widest of several such stretches. But to count as hyperbolic it has to be larger in size than ε₂ in both, and no such range is 0.05 eV wide. Within that stretch it comes nearest at 1.16 eV, where ε is −8.1 + 19i along a, −21 + 25i along b and 8.3 + 9.1i along c."]}, "run_times": {"this_property": ["r²SCAN single point with independent-particle optics (5 atoms, 576 k-points, 288-point k-mesh for the optics, 95 bands, k·p interpolation between the k-points): 56 s on 4 vCPUs (AMD EPYC)."]}}